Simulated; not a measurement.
{"formula": "CdSiP2", "space_group": "I-42d", "property": "the gap and the moments in a hybrid functional", "method": {"name": "a hybrid functional, starting from the crystal as relaxed in r²SCAN", "program": "dft", "settings": {"hybrid": "r2SCANh"}, "run_in": "r²SCANh", "as_run": ["The DFT code calculated the crystal as relaxed in r²SCAN, with no atom moved, in r²SCANh, which has 10% exact exchange at every range, with the rest of exchange and correlation from r²SCAN."], "in_general": "Bands and any moments are made self-consistent in the hybrid from the ground state's magnetic order, with atoms held and without spin–orbit coupling. The less a crystal screens, the more exact exchange it needs. In our tests against 125 nonmagnetic solids' measured gaps, HSE06 was mostly nearer where PBE0 gave under 5 eV, which averaged 0.5 too wide. PBE0 was nearer above. Beyond 6.5 eV both fell short. The DFT code gives the levels and the moments, and our own scripts find the band edges among them."}, "notes": ["The DFT code calculated the crystal as relaxed in r²SCAN, with no atom moved, in r²SCANh, which has 10% exact exchange at every range, with the rest of exchange and correlation from r²SCAN."], "values": {"band_gap_by_r²SCANh_in_eV": 2.07}, "structure": {"cell": {"a": 5.696, "c": 10.476}, "sites": [["Cd", "4a", 0, 0, 0], ["Si", "4b", 0, 0, 0.5], ["P", "8d", 0.2963, 0.25, 0.125]], "relaxed_in": "r²SCAN", "starting_structure": "a calculated one from the Open Quantum Materials Database"}, "notes_on_the_results": {"notes": ["Band gap (r²SCANh): 2.07 eV, direct, at Γ. r²SCAN's own gap is 1.60 eV, and direct."]}, "run_times": {"this_calculation": ["r²SCANh single point with band energies (8 atoms, 75 k-points, bands at 3 k-points): 39 s on 16 vCPUs (AMD EPYC)."]}}